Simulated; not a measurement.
{"formula": "Hg2GeSiAs4", "space_group": "I-4", "property": "point defect", "of": {"defect": "Co on Ge's site"}, "method": {"name": "HSE06 supercell at one k-point, with the atoms held where r²SCAN+rVV10 left them after a search in PBEsol, and corrected for its size", "program": "VASP 6.6.1, with our DFT code for the band gap and the permittivities, and pydefect 0.10.1 for the correction", "known_error": "Twelve levels of V to Ni in five semiconductors, none an oxide or halide, lay 0.2 eV too near the valence band on average and up to 0.75; those tests had no host whose gap r²SCAN closes."}, "notes": ["Where Co has a partly filled d or f shell, its levels are less sure, since its structures and spins come from semilocal functionals, and a hybrid too can misplace such a shell.", "Only the nearest neighbours are listed, so longer bonds may be left out."], "caution": "Some of these results are doubtful; see the notes after them.", "values": {"host_band_gap_eV": 0.09, "stable_charges": [0, -1], "further_charges_may_be_stable": true, "transition_levels": [{"charges": "0/-1", "above_valence_band_eV": null, "below_conduction_band_eV": null}]}, "structure": {"cell": {"a": 5.916, "c": 11.156}, "sites": [["Hg", "2a", 0, 0, 0], ["Hg", "2c", 0, 0.5, 0.25], ["Ge", "2b", 0, 0, 0.5], ["Si", "2d", 0, 0.5, 0.75], ["As", "8g", 0.2171, 0.2558, 0.6277]], "relaxed_in": "r²SCAN+rVV10", "starting_structure": "a calculated one from the Open Quantum Materials Database"}, "ground_state": {"method": "r²SCAN+rVV10", "program": "our DFT code", "energy_above_hull_meV_per_atom": 47, "magnetic_order": "none"}, "notes_on_the_results": {"notes": ["Charges from +1 to −3 were calculated, in a supercell of 48 atoms whose images lie 10.9 Å apart. There, at one mean-value k-point, away from Γ, VASP relaxed 25 defect structures with PBEsol, and then, with r²SCAN+rVV10, the best at each charge that the defect held. A relaxation stops, often at its first step in the second functional, once it is predicted to gain under 4 meV more in the first or 8 meV in the second, and that gain is counted. One that runs out of steps may have up to 50 meV left. The size correction (after Kumagai and Oba) uses a static permittivity of 24, from our DFT code's perturbation theory with r²SCAN. That functional gives this crystal next to no gap, so the permittivity is a rough one, from a coarse k-mesh that avoids the points of high symmetry.", "VASP then ran HSE06 on four of the defect's structures and on the perfect cell, with the atoms held. Those are the states that were stable in r²SCAN or might become so, with any other spin that lay lowest in PBEsol but that neither of the two could hold, and the hybrid hasn't tested any other charge. The valence-band top is the perfect cell's highest level, moved by r²SCAN's step from its k-point to the true top, and the gap of 0.1 eV is HSE06's by our DFT code. Spin–orbit coupling is left out, and may narrow that gap by up to a few tenths of an eV.", "As the Fermi level rises through the gap, the defect's charge goes from 0 to −1. (0/−1) isn't settled: at a charge of 0, a further hole may well be held like the one before it, but this method can't show by how much. It isn't known whether the defect can turn positive.", "Counting from the valence-band top, the study from r²SCAN+rVV10's energies, in the same gap, has (+1/0) not settled; (0/−1) not settled. Not all of that study's levels are settled.", "At a charge of −1, with two unpaired electrons and 86% of the atoms' spin on one Co, it has 4 As at 2.31 Å, where Ge had 4 As at 2.44 Å.", "At a charge of −2, HSE06 leaves a force of 0.8 eV/Å, net of any in the perfect cell, on an atom of a localised state that misses being stable by 0.22 eV, so that state might gain up to some tenths of an eV by relaxing. At a charge of −1 a carrier has a wide orbital, which in so small a cell gains up to 0.11 eV too much by exchange with itself, so it may be bound that much less.", "These further numbers aren't settled. By HSE06's own states, at +1, 0, −1 and −2, (0/−1) lies 0.00 eV inside the valence band. The energy of so spread a hole depends on the cell. At its one k-point, the perfect crystal's highest filled level lies 0.44 eV below the valence-band top, and the hole gains up to 0.11 eV by exchange with itself.", "In r²SCAN+rVV10 the crystal's bands meet or nearly do, so its step to the valence-band top is rough.", "The remaining notes are on the crystal's structure and ground state.", "The ground state's bands, in r²SCAN+rVV10, touch or overlap only slightly, and that functional can close a real gap."]}, "run_times": {"this_property": ["Our DFT code, r²SCAN single point, 2 runs (8 atoms): 8 s (4×4×4 k-mesh) and 14 s (200 k-points) on 4 vCPUs (AMD EPYC).", "Our DFT code, r²SCAN single point with band energies, 5 runs (8 atoms): from 7 s (5×5×5 k-mesh, bands at 4 k-points) to 30 s (128 k-points, bands at 98 k-points) on 4 vCPUs (AMD EPYC), summing to 80 s.", "Our DFT code, r²SCAN single point with band energies (8 atoms, 128 k-points, bands at 545 k-points): 30 s on 16 vCPUs (AMD EPYC).", "Our DFT code, HSE06 single point with band energies, 4 runs (8 atoms, 75 k-points, bands at 3 k-points): 66 s to 1.8 min each on 16 vCPUs (AMD EPYC), summing to 5.3 min.", "Our DFT code, r²SCAN DFPT permittivity and Born charges with their ground state (8 atoms, 4×4×4 k-mesh): 3.0 min on 16 vCPUs (AMD EPYC).", "Our DFT code, r²SCAN DFPT Γ-point phonons with their ground state (8 atoms, 4×4×4 k-mesh): 11 min on 16 vCPUs (AMD EPYC).", "pydefect, finite-size charge corrections, 30 runs: 2 to 4 s each on 4 vCPUs (AMD EPYC), summing to 68 s.", "Its runs, timed or not, include those on the perfect crystal, and the semilocal search for the defect's structures."]}}